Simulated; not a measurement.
{"formula": "BaMgTe2", "space_group": "Pnma", "property": "point defect", "of": {"defect": "Te vacancy", "site": ["Te", "4c", 0.1259, 0.25, 0.7535]}, "method": {"name": "DD-RSH-CAM supercell at one k-point, with the atoms held where r²SCAN+rVV10 left them after a search in PBEsol, and corrected for its size", "program": "VASP 6.6.1, with our DFT code for the band gap and the permittivities, and pydefect 0.10.1 for the correction", "known_error": "Seven anion vacancies' levels were 0.2 eV from measured ones on average."}, "notes": ["The remaining notes are on the crystal's structure and ground state.", "The gap in r²SCAN+rVV10 is typically 20 to 30% too narrow, by our tests.", "With spin–orbit coupling a gap in r²SCAN+rVV10 is usually too narrow, so it needn't be nearer the real one than the gap without."], "caution": "Some of these results are doubtful; see the notes after them.", "structure": {"cell": {"a": 8.009, "b": 4.632, "c": 14.987}, "sites": [["Ba", "4c", 0.1248, 0.25, 0.1408], ["Mg", "4c", 0.4112, 0.25, 0.8927], ["Te", "4c", 0.1259, 0.25, 0.7535], ["Te", "4c", 0.2201, 0.25, 0.4765]], "relaxed_in": "r²SCAN+rVV10", "starting_structure": "a calculated one from the Alexandria database"}, "values": {"host_band_gap_eV": 2.27, "stable_charges": null, "transition_levels": [{"charges": "+2/0", "above_valence_band_eV": null, "below_conduction_band_eV": null}]}, "ground_state": {"method": "r²SCAN+rVV10", "program": "our DFT code", "energy_above_hull_meV_per_atom": 37, "magnetic_order": "none"}, "notes_on_the_results": {"notes": ["Charges from +2 to 0 were calculated, in a supercell of 64 atoms whose images lie 12.2 Å apart. There, at one mean-value k-point, away from Γ, VASP relaxed eight defect structures with PBEsol, and then, with r²SCAN+rVV10, the best at each charge that the defect held. A relaxation stops, often at its first step in the second functional, once it is predicted to gain under 4 meV more in the first or 8 meV in the second, and that gain is counted. One that runs out of steps may have up to 50 meV left. The size correction (after Kumagai and Oba) uses a static permittivity of 11 to 25 by axis. Of two sites it is on the one that is lowest at a charge of +2, by 0.60 eV in PBEsol. Its other charges were started only there, and on another site its levels may differ.", "VASP then ran DD-RSH-CAM on two of the defect's structures and on the perfect cell, with the atoms held. Those are the states that were stable in r²SCAN or might become so, and the hybrid hasn't tested any other charge. The valence-band top is the perfect cell's highest level, moved by r²SCAN's step from its k-point to the true top, and the gap of 2.3 eV is DD-RSH-CAM's by our DFT code. These values leave out spin–orbit coupling, which narrows the ground state's gap by 0.12 eV. DD-RSH-CAM's share of exact exchange falls from 100% at short range to 16% at long range, which is the inverse of the crystal's electronic permittivity, and is half way between at 0.4 Å.", "As the Fermi level rises through the gap, the defect's charge seems to go from +2 to 0. (+2/0) isn't settled: at a charge of +1, the search for a trapped electron found only one that has at most a quarter of its orbital on any one atom, and whose depth this method can't give. Such a carrier can still be a small polaron that one atom shares with its neighbours. By r²SCAN or r²SCAN+rVV10, with the self-interaction taken out, most that we examined had over two thirds of their orbital on seven atoms. Whatever that state's energy, the charges +2 and 0 cross 1.59 eV above the valence-band top and 0.69 eV below the conduction-band bottom. The charge of 0 may not be stable at all, since the state at a charge of +1 may lie lower. No negative state was found to be stable in the gap.", "Counting from the valence-band top, the study from r²SCAN+rVV10's energies, in HSE06's gap of 1.9 eV, has (+2/0) unsettled at 1.37 eV. Not all of that study's levels are settled.", "At a charge of +2, its 2 nearest Mg (at first 2.79 to 3.09 Å away) move about 0.45 Å outwards. At a charge of 0, its 2 nearest Mg (at first 2.79 to 3.09 Å away) move by up to 0.3 Å outwards and 0.5 Å inwards.", "No run was made at a negative charge, since the search stops where PBEsol shows no level of the defect's own for more electrons, so such a state isn't ruled out."]}, "run_times": {"this_property": ["Our DFT code, r²SCAN DFPT permittivity and Born charges with their ground state (16 atoms, 30 k-points, further k-points of its own for the field's response): 3.6 min on 4 vCPUs (AMD EPYC 9R45).", "Our DFT code, RPA@r²SCAN dielectric matrix at one q-point with its ground state (16 atoms, 2 k-points, 2,320 empty bands, 100 eV screening cutoff): 2.4 min on 16 vCPUs (Intel Xeon).", "Our DFT code, DD-RSH-CAM single point (16 atoms, 30 k-points): 2.6 min on 32 vCPUs (Intel Xeon).", "Our DFT code, r²SCAN single point, 2 runs (16 atoms): 25 s (24 k-points) and 34 s (72 k-points) on 4 vCPUs (Intel Xeon).", "Our DFT code, r²SCAN single point with band energies (16 atoms, 24 k-points, bands at 86 k-points): 40 s on 4 vCPUs (Intel Xeon 6975P-C).", "Our DFT code, r²SCAN single point with band energies (16 atoms, 24 k-points, bands at 7 k-points): 5 s on 16 vCPUs (AMD EPYC).", "Our DFT code, HSE06 single point (16 atoms, 30 k-points): 90 s on 32 vCPUs (AMD EPYC).", "Our DFT code, r²SCAN single point with band energies (16 atoms, 32 k-points, bands at 4 k-points): 21 s on 4 vCPUs (AMD EPYC).", "Our DFT code, r²SCAN DFPT Γ-point phonons, permittivity and Born charges with their ground state (16 atoms, 30 k-points, further k-points of its own for the field's response): 86 s on 16 vCPUs (AMD EPYC).", "pydefect, finite-size charge corrections, 13 runs: 2 to 7 s each on 4 vCPUs, summing to 45 s.", "Its runs, timed or not, include those on the perfect crystal, and the semilocal search for the defect's structures."]}}